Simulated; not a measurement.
{"formula": "Zr6RhZn", "space_group": "R-3", "property": "Bader charges", "method": {"name": "r²SCAN, with Bader's analysis of the density", "program": "our DFT code", "known_error": "In our tests on over 100 crystals, our DFT code's and VASP's mean charges of an element differed by 0.01 e in the median, and by about 0.3 e at most, in perchlorates, where our DFT code's match a calculation with all the electrons."}, "notes": ["A Bader charge is not an oxidation state: in a salt it's usually smaller, and in an alloy it also counts how the atoms share the space.", "Our own script averages the atoms' charges, and gives any maximum of the density on a bond between two like atoms of a non-metal or metalloid to those atoms.", "Electrons between the atoms, as in an electride, count as an atom's unless the density has a maximum there."], "structure": {"cell": {"a": 7.994, "c": 8.885}, "sites": [["Zr", "18f", 0.0085, 0.2412, 0.2348], ["Rh", "3a", 0, 0, 0], ["Zn", "3b", 0, 0, 0.5]], "relaxed_in": "r²SCAN", "starting_structure": "a calculated one from the Alexandria database"}, "values": {"mean_charges_e": {"Zr": 0.63, "Rh": -2.38, "Zn": -1.38}, "mean_basin_volumes_Å3": {"Zr": 18.9, "Rh": 27.7, "Zn": 23.1}}, "ground_state": {"method": "r²SCAN", "program": "our DFT code", "energy_above_hull_meV_per_atom": 84, "magnetic_order": "none"}, "run_times": {"this_property": ["Our DFT code, r²SCAN single point with Bader charges (8 atoms, 648 k-points): 52 s on 4 vCPUs (AMD EPYC)."]}}